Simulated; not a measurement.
{"subject": "2H-WSe₂ with Re on 2% of the W sites (3.2×10²⁰ cm⁻³)", "series": ["Dopants on 2% of the W sites of 2H-WSe₂ (3.2×10²⁰ cm⁻³)", "Re on W in 2H-WSe₂"], "host": {"name": "2H-WSe₂", "space_group": "P6_3/mmc", "conventional_vectors_ang": {"a": [3.3, 0.0, 0.0], "b": [-1.65, 2.858, 0.0], "c": [0.0, 0.0, 13.151]}, "about": "Its lattice was relaxed beforehand in our DFT code, with r²SCAN+rVV10. It's the bulk layered crystal, and not a monolayer. Where the cell has several layers, only one holds a dopant.", "conduction_edge_at": "0.54 of the way from Γ to K", "valence_edge_at": "Γ"}, "cell": {"about": "One neutral dopant in a periodic cell with the undoped lattice, so the dopants form an ordered array, all of them substitutional, with no pairs, clusters or compensating defects. It doesn't show whether so much can be dissolved, or how much of it would be active in a real sample. In particular, one neutral dopant can't form a negative DX centre by taking another's electron.", "formula": "W49Se100Re", "nearest_dopants_apart_ang": 13.2, "vectors_ang": [[0.0, 0.0, 13.151], [16.5, 0.0, 0.0], [8.25, 14.29, 0.0]]}, "structure": {"method": "r²SCAN+rVV10 in VASP 6.6.1 (our patched build), on a k-mesh of 3×3×3, through Γ, with our own optimiser. PBEsol first relaxed 6 starts with no symmetry in a cell of 72 atoms: the dopant on its site, with its neighbours moved out or in, with a bond broken in either of two ways, and shaken. r²SCAN+rVV10 then relaxed the lowest few there, each with the symmetry that it nearly had, and the best once more with no symmetry and a bond stretched. The lowest, and up to three others that might be lower at this concentration, were then relaxed in this cell. A form with less symmetry is taken only if it's lower by about 0.03 eV. In r²SCAN+rVV10, a dopant whose valence differs from the replaced atom's began with a moment, and unless one is given lost it, or was lower without it. A hybrid's own relaxation, which wasn't run, might trap a carrier that this leaves free.", "site": "W site, beside 6 Se", "point_group": "mm2", "keeps_the_site's_symmetry": false, "dopant's_move_ang": 0.16, "bonds_ang": ["Se 2.483", "Se 2.483", "Se 2.535", "Se 2.535", "Se 2.535", "Se 2.535"], "moment_bohr_magnetons": 0.99, "the_replaced_atom's_bonds_ang": ["Se 2.533", "Se 2.533", "Se 2.533", "Se 2.533", "Se 2.533", "Se 2.533"], "atoms_near_the_dopant_ang": ["Re 0.000 0.000 0.000", "Se 0.000 1.804 1.706", "Se 0.000 1.804 -1.706", "Se -1.598 -1.112 1.624", "Se -1.598 -1.112 -1.624", "Se 1.598 -1.112 1.624", "Se 1.598 -1.112 -1.624", "W 1.629 2.714 0.000", "W -1.629 2.714 0.000", "W 3.289 -0.157 0.000", "W -3.289 -0.157 0.000", "W -1.651 -3.086 0.000", "W 1.651 -3.086 0.000", "Se 3.288 1.747 1.667", "Se 3.288 1.747 -1.667", "Se -3.288 1.747 1.667", "Se -3.288 1.747 -1.667"], "other_forms": [{"energy_over_it_eV": 0.06, "site": "W site, beside 6 Se", "point_group": "-6m2", "keeps_the_site's_symmetry": true, "dopant's_move_ang": 0.0, "bonds_ang": ["Se 2.516", "Se 2.516", "Se 2.516", "Se 2.516", "Se 2.516", "Se 2.516"]}], "notes": ["Another site or form lies close, and the other methods might prefer it."]}, "lattice_strain": {"method": "r²SCAN+rVV10 in VASP 6.6.1 (our patched build): the doped cell's stress, less the undoped cell's and corrected for the plane waves' cutoff and the forces left on its atoms, over the host's stiffness. This is the strain that would free the cell, to first order, averaged over the dopant's orientations. It includes the free carriers' own effect. The bands below are at the undoped lattice, and the gap's further change is the undoped host's under this strain, in r²SCAN+rVV10.", "known_error": "Against measured lattices, for 17 dopants in Si, Ge, diamond, GaAs, GaSb and two oxides, the median error in the strain over the dopants' density was 0.25 Å³, or 9%, with every sign right, which passed our check. In those oxides, Nb's in SrTiO₃ was 1% too large, and Sn's in In₂O₃ 37% too small. It has no layered host.", "mean_linear_strain_percent": -0.001, "by_axis_percent": {"across c": 0.008, "along c": -0.019}, "linear_strain_over_the_dopants'_density_ang3": -0.04, "gap's_further_change_eV": -0.001}, "bands": {"method": "Each method is a self-consistent run in VASP 6.6.1 (our patched build) on the structure above, with a Gaussian smearing of 0.08 eV and no spin–orbit coupling. Our own script unfolds its orbitals by projecting them on the host's Bloch states. A doped cell's band edge is where most of the weight of the host's edge state has gone, so the dopant's own states may lie in the gap beyond it. Where the dopant splits degenerate states, an edge or valley is the mean of those that fold onto one k-point of the cell. Changes are from the same cell with no dopant, and an edge's own shift is against the mean potential at the cores of the host's atoms beyond the dopant's neighbours. A share on an atom is that of the weight within all the atoms' spheres. Carriers count as free where over half of their orbital (or 35%, if that gives a whole number of them) lies on the host's few states nearest the edge, or nearly all on its nearest dozen, and the edge itself holds some. Two filled orbitals that share one such state evenly count as one. The plane waves reach 330 eV, with the PAW files Re_pv, Se_GW and W_sv. Levels are from the doped cell's valence edge, and their ranges are over the k-points that were run. The dopant's own are the states with over a quarter of their weight on it, within the energies that were looked at.", "known_error": "Which of a dopant's carriers are bound, and its own levels, weren't checked against measurements, and one dopant in a cell can't be a mixture of charge states. Mo on 6.25% of In₂O₃'s In sites has no free electrons here in HSE06, though measured Mo-doped films have 2 to 5×10²⁰ cm⁻³. In our tests on F in ZnO and Al in Si, a cutoff of 620 eV with finer grids moved the meta-GGAs' change of gap, Fermi level and mass by at most 1%. For Al in 54 atoms of Si, a finer k-mesh moved HSE06's by 3%, 1% and under 1%. The array's shape matters. For 147 dopants in two shapes of cell, scaled to one concentration, r²SCAN's change of gap differed by a median of 0.012 eV (28% of it), and for one in ten by over 0.04 eV, or more than its own size. ", "r²SCAN, a meta-GGA": {"k_mesh": "3×3×3, through Γ", "spin": "It was started with a moment, and the array's moments are all parallel. An edge's level is the two spins' mean.", "outcome": "It gives no free carriers.", "moment_bohr_magnetons": {"cell": 0.99, "in_the_dopant's_sphere": 0.44, "in_its_neighbours'": 0.07}, "undoped_gap_eV": 1.136, "gap_change_eV": 0.012, "conduction_edge": {"shift_eV": -0.002, "weight_kept_percent": 81, "on_the_dopant_percent": 4.8, "split_in_the_majority_spin_between": [{"shift_eV": -0.365, "weight_percent": 13}, {"shift_eV": 0.011, "weight_percent": 64}, {"shift_eV": 0.072, "weight_percent": 17}], "minority_spin_over_majority_eV": -0.052}, "valence_edge": {"shift_eV": -0.014, "weight_kept_percent": 99, "on_the_dopant_percent": 1.5, "minority_spin_over_majority_eV": 0.016}, "gap_between_the_cell's_filled_and_empty_bands_at_the_k_points_run_eV": 0.235, "next_valleys": [{"band": "conduction", "at": "0.25 of the way from K to H", "from_the_edge_when_undoped_eV": 0.255, "change_eV": -0.025}, {"band": "valence", "at": "K", "from_the_edge_when_undoped_eV": 0.225, "change_eV": -0.008}], "conduction_band_at_the_level_that_one_electron_for_each_dopant_would_reach": {"slope_over_the_undoped_band's": 0.9, "with_only_the_seven_nearest_put_down_to_the_array": 0.87, "with_the_array's_own_slowing": 0.77, "weight_kept_percent": 68, "on_the_dopant_percent": 8.3, "mostly_in_its_shell": "d", "on_the_replaced_atom_when_undoped_percent": 1.3}, "impurity_bands_in_the_gap": [{"spin": "majority", "mean_eV": 0.84, "range_eV": [0.78, 0.87], "filled_percent": 100, "on_the_dopant_percent": 31, "on_its_neighbours_percent": 13, "can_hold_electrons": 1}], "dopant's_own_levels": [{"shell": "d", "lies": "in the gap", "spin": "majority", "mean_eV": 0.84, "range_eV": [0.78, 0.87], "filled_percent": 100, "on_the_dopant_percent": 31}], "energies_looked_at_eV": [-1.2, 2.2], "notes": ["The cell's own gap is narrower than that between these edges, since other states lie between them."]}, "TASK, a meta-GGA made for band gaps": {"k_mesh": "3×3×3, through Γ", "spin": "It was started with a moment, and the array's moments are all parallel. An edge's level is the two spins' mean.", "outcome": "It gives no free carriers.", "moment_bohr_magnetons": {"cell": 1.0, "in_the_dopant's_sphere": 0.54, "in_its_neighbours'": 0.04}, "undoped_gap_eV": 1.395, "gap_change_eV": 0.003, "conduction_edge": {"shift_eV": -0.011, "weight_kept_percent": 73, "on_the_dopant_percent": 5.7, "split_in_the_majority_spin_between": [{"shift_eV": -0.528, "weight_percent": 8}, {"shift_eV": 0.018, "weight_percent": 87}], "minority_spin_over_majority_eV": -0.046}, "valence_edge": {"shift_eV": -0.014, "weight_kept_percent": 99, "on_the_dopant_percent": 1.6, "minority_spin_over_majority_eV": 0.018}, "gap_between_the_cell's_filled_and_empty_bands_at_the_k_points_run_eV": 0.411, "next_valleys": [{"band": "conduction", "at": "0.25 of the way from K to H", "from_the_edge_when_undoped_eV": 0.186, "change_eV": -0.021}, {"band": "valence", "at": "K", "from_the_edge_when_undoped_eV": 0.222, "change_eV": -0.009}], "impurity_bands_in_the_gap": [{"spin": "majority", "mean_eV": 0.91, "range_eV": [0.88, 0.93], "filled_percent": 100, "on_the_dopant_percent": 33, "on_its_neighbours_percent": 13, "can_hold_electrons": 1}], "dopant's_own_levels": [{"shell": "d", "lies": "in the gap", "spin": "majority", "mean_eV": 0.91, "range_eV": [0.88, 0.93], "filled_percent": 100, "on_the_dopant_percent": 33}], "energies_looked_at_eV": [-1.2, 2.4], "notes": ["The cell's own gap is narrower than that between these edges, since other states lie between them."]}, "LAK, a meta-GGA made for gaps and bonding": {"k_mesh": "3×3×3, through Γ", "spin": "It was started with a moment, and the array's moments are all parallel. An edge's level is the two spins' mean.", "outcome": "It gives no free carriers.", "moment_bohr_magnetons": {"cell": 1.0, "in_the_dopant's_sphere": 0.58, "in_its_neighbours'": 0.06}, "undoped_gap_eV": 1.201, "gap_change_eV": 0.014, "conduction_edge": {"shift_eV": 0.0, "weight_kept_percent": 86, "on_the_dopant_percent": 3.6, "split_in_the_majority_spin_between": [{"shift_eV": -0.527, "weight_percent": 8}, {"shift_eV": 0.008, "weight_percent": 69}, {"shift_eV": 0.067, "weight_percent": 18}], "minority_spin_over_majority_eV": -0.039}, "valence_edge": {"shift_eV": -0.014, "weight_kept_percent": 98, "on_the_dopant_percent": 1.6, "minority_spin_over_majority_eV": 0.023}, "gap_between_the_cell's_filled_and_empty_bands_at_the_k_points_run_eV": 0.432, "next_valleys": [{"band": "conduction", "at": "0.25 of the way from K to H", "from_the_edge_when_undoped_eV": 0.26, "change_eV": -0.021}, {"band": "valence", "at": "K", "from_the_edge_when_undoped_eV": 0.223, "change_eV": -0.008}], "conduction_band_at_the_level_that_one_electron_for_each_dopant_would_reach": {"slope_over_the_undoped_band's": 0.94, "with_only_the_seven_nearest_put_down_to_the_array": 0.92, "with_the_array's_own_slowing": 0.87, "weight_kept_percent": 80, "on_the_dopant_percent": 5.2, "mostly_in_its_shell": "d", "on_the_replaced_atom_when_undoped_percent": 1.3}, "impurity_bands_in_the_gap": [{"spin": "majority", "mean_eV": 0.73, "range_eV": [0.69, 0.75], "filled_percent": 100, "on_the_dopant_percent": 30, "on_its_neighbours_percent": 13, "can_hold_electrons": 1}], "dopant's_own_levels": [{"shell": "d", "lies": "in the gap", "spin": "majority", "mean_eV": 0.73, "range_eV": [0.69, 0.75], "filled_percent": 100, "on_the_dopant_percent": 30}], "energies_looked_at_eV": [-1.2, 2.3], "notes": ["The cell's own gap is narrower than that between these edges, since other states lie between them."]}, "no_result": {"HSE06": "It wasn't run in this cell."}, "agreement": "The methods agree on the number of free carriers. At the undoped lattice the gap widens in r²SCAN and LAK, and changes by no more than 0.01 eV in TASK."}, "run_times": ["PBEsol relaxation of a doped cell in VASP, 6 runs (72 atoms): 837 to 1,358 s each on 16 vCPUs (AMD EPYC).", "r²SCAN+rVV10 relaxation of a doped cell in VASP, 8 runs (72 to 150 atoms): 1,118 to 15,845 s each on 32 vCPUs (AMD EPYC).", "r²SCAN bands of the doped cell in VASP (150 atoms): 4,784 s on 32 vCPUs (AMD EPYC).", "r²SCAN bands of the undoped cell in VASP (150 atoms): 2,673 s on 32 vCPUs (Intel Xeon).", "TASK bands of the doped cell in VASP (150 atoms): 8,498 s on 32 vCPUs (AMD EPYC).", "TASK bands of the undoped cell in VASP (150 atoms): 2,021 s on 32 vCPUs (Intel Xeon).", "LAK bands of the doped cell in VASP (150 atoms): 8,855 s on 32 vCPUs (AMD EPYC).", "LAK bands of the undoped cell in VASP (150 atoms): 2,473 s on 32 vCPUs (AMD EPYC).", "r²SCAN+rVV10 stress of the doped cell in VASP (150 atoms): 22,369 s on 32 vCPUs (AMD EPYC).", "r²SCAN+rVV10 stress of the undoped cell in VASP (150 atoms): 2,980 s on 32 vCPUs (AMD EPYC)."]}